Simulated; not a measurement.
{"formula": "Th2ZrB6C3", "space_group": "P6/mmm", "property": "orbital make-up of the electronic states", "method": {"name": "r²SCAN, with Löwdin's projections of the states", "program": "our DFT code", "known_error": "In our tests on 61 crystals, our DFT code and VASP agreed within 0.05 eV on a centre and 1 point on a share nine times in ten, but another choice of orbitals often changes a share by 10 to 60% of itself, and typically moves a centre by 0.1 eV, or by 0.3 for an early metal's d and 0.7 for a metal's p."}, "notes": ["Our DFT code projects the states on free atoms' orbitals, made orthogonal by Löwdin's method, and our own script averages over energy, so counts and shares are approximate.", "A shell's centre is the mean energy of the middle 80% of its filled states, over all its element's atoms, and its marks are the means around their 10% and 90% points. Its count includes its share of the bonds, so a formally empty shell has one too.", "Energies are from the Fermi level, and states are counted down to −12 eV, or −17 for Th 6d, Zr 4d, B 2p and C 2p. A shell may have gaps between its marks, so its centre is a mean and needn't be a level. Weight in a distant band can pull a mark far out, and the centre too.", "Densities of states are of both spins, and are converged to about 5%, except beside narrow peaks and in dips. Those at the Fermi level are averaged over about 0.1 eV, so beside a steep edge they take in its tail.", "The rest of the states lies in shells that aren't named, such as most elements' outer s, or in no orbital, as between the atoms. Most metals' empty p shells aren't projected on, so their neighbours' counts and shares take in part of that weight.", "The d shell of Th is wide enough to take in part of the neighbours' states, so its weight in the filled states and at the Fermi level can be too high.", "The f shell of Th is empty in the free atom, so its count is mixed in from other states, and its weight in the filled states and at the Fermi level depends much on the projection.", "These states are calculated without spin–orbit coupling, which would split Th 5f and Th 6d."], "structure": {"cell": {"a": 6.63, "c": 3.597}, "sites": [["Th", "2c", "1/3", "2/3", 0], ["Zr", "1a", 0, 0, 0], ["B", "6k", 0.2724, 0, 0.5], ["C", "3g", 0.5, 0, 0.5]], "relaxed_in": "r²SCAN", "starting_structure": "a calculated one, made by putting other elements into a structure from the Materials Project or the Crystallography Open Database and relaxing it with the learned potential PET-OMat"}, "values": {"filled_shells": {"Th 6d": {"electrons_per_atom": 2.1, "centre_eV": -4.47, "lower_mark_eV": null, "upper_mark_eV": -1.2}, "Th 5f": {"electrons_per_atom": 0.7, "centre_eV": -2.17, "lower_mark_eV": -6.4, "upper_mark_eV": -0.3}, "Zr 4d": {"electrons_per_atom": 2.8, "centre_eV": -3.15, "lower_mark_eV": -8.3, "upper_mark_eV": -0.4}, "B 2p": {"electrons_per_atom": 2.4, "centre_eV": -4.97, "lower_mark_eV": -10.1, "upper_mark_eV": -1.7}, "C 2p": {"electrons_per_atom": 3.2, "centre_eV": -4.83, "lower_mark_eV": -9.5, "upper_mark_eV": -1.5}}, "states_at_the_fermi_level_per_eV_per_atom": 0.26, "mean_states_per_eV_per_atom_in_ranges_from_the_fermi_level": {"−1.5 to 0 eV": 0.24, "−0.3 to 0 eV": 0.23, "0 to 0.3 eV": 0.24, "0 to 1.5 eV": 0.27}, "shares_at_the_fermi_level_percent": {"Zr 4d": 30, "C 2p": 21, "B 2p": 19, "Th 5f": 16, "Th 6d": 9, "the rest": 5}, "states_at_the_fermi_level_per_eV_per_atom_of_its_element": {"Th 6d": 0.14, "Th 5f": 0.25, "Zr 4d": 0.94, "B 2p": 0.1, "C 2p": 0.22}}, "ground_state": {"method": "r²SCAN", "program": "our DFT code", "energy_above_hull_meV_per_atom": 0, "magnetic_order": "none"}, "notes_on_the_results": {"notes": ["Part of Th 6d lies far down, among the s bands, which pull its lower mark down to −12.3 eV, so that isn't given as a value.", "Within 1.5 eV of the Fermi level the density of states, per eV and atom and averaged over about 0.1 eV, is highest (0.34) at +0.80 eV. Within 1.5 eV of the Fermi level it is lowest (0.19) at −1.05 eV."]}, "run_times": {"this_property": ["Our DFT code, r²SCAN single point with density of states (12 atoms, 360 k-points, 2,592-point k-mesh for the density of states): 14 s on 16 vCPUs (Intel Xeon)."]}}